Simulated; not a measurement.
{"formula": "ZnFeSn2O6", "space_group": "P1", "property": "relaxed structure and formation energy", "method": {"name": "r²SCAN+U (U = 2.5 eV on Fe)", "program": "dft", "known_error": "On oxides and halides with a U in our tests, it missed measured formation enthalpies by 0.03 eV per atom and volumes by 1% on average. Its competing phases and elements may have used any of our builds. Put on one zero, their energies agreed within 0.13 meV per atom in nine of ten, but about one magnetic run in fifty ended in another state."}, "notes": ["A learned potential took the relaxation's first steps, and DFT finished it. No distortion of lower symmetry was looked for, except any that an order of spins or orbitals brings, so the crystal may be unstable against one.", "The values with spin–orbit coupling rest on a further run, with no atom moved and the spins started along c. All the others leave it out.", "The hull is built from a list of measured and predicted phases of these elements, in the same method. Most of those were relaxed by a learned potential and then loosely by DFT, which in a few left the potential's cell as it was.", "The energies of the metals with a U, and of O₂, F₂ and Cl₂, each have a shift that is fitted to measured formation enthalpies.", "A label such as Sn1 counts that element's sites, in the structure's order.", "The formation energy is relative to hcp Zn, Fe's fitted energy, grey Sn and O₂'s fitted energy.", "Our list of phases has no other structure of this formula, so none was compared.", "Its gap is called direct or indirect in the zone of the magnetic cell, which is twice as large as the crystal's primitive cell and folds its bands.", "In our tests on oxides, the gap in r²SCAN with a U missed measured ones by 0.5 eV on average, and was about as often too wide as too narrow.", "r²SCAN+U can choose the wrong magnetic order, or give one to a crystal that really has none.", "With a U, an order of the d orbitals can distort a crystal far more than it really does."], "caution": "Some of these results are doubtful; see the notes after them.", "values": {"formation_energy_eV_per_atom": -1.77, "energy_above_hull_meV_per_atom": 42, "band_gap_eV": 0.67, "gap_is_direct": false, "least_direct_gap_eV": 0.69, "density_g_per_cm3": 6.51, "volume_Å3_per_atom": 11.59, "magnetic_order": "antiferromagnetic", "kind_of_order_is_decided_in_this_method": false, "net_moment_μB_per_formula_unit": 0.0, "formation_energy_with_spin_orbit_eV_per_atom": -1.765, "band_gap_with_spin_orbit_eV": 0.67, "dimensions_of_bonding": 3, "is_polar": true, "nearest_neighbours_Å": {"Zn–O": 2.01, "Fe–O": 2.02, "Sn–O": 2.02}, "neighbours": {"Zn": "6 O at 2.01 to 2.43 Å [ZnO₆ octahedron, uneven bonds, angles 72 to 108°]", "Fe": "6 O at 2.02 to 2.34 Å [FeO₆ octahedron, uneven bonds, angles 76 to 107°]", "Sn1 and Sn2": "6 O at 2.02 to 2.15 Å [SnO₆ octahedron, angles 81 to 103°]", "O1, O4 and O6": "1 Fe at 2.02 to 2.14 Å, 2 Sn at 2.02 to 2.11 Å and 1 Zn at 2.21 to 2.43 Å", "O2, O3 and O5": "1 Zn at 2.01 to 2.06 Å, 2 Sn at 2.04 to 2.15 Å and 1 Fe at 2.18 to 2.34 Å"}, "shortest_distances_of_other_pairs_Å": {"Fe–Sn": 2.98, "Zn–Sn": 3.05, "Sn–Sn": 3.1, "Zn–Fe": 3.16}, "lowest_mixture_of_other_formulas": [{"formula": "SnO2", "space_group": "P4_2/mnm", "share_of_atoms": 0.6, "formation_energy_eV_per_atom": -1.968, "structure_is_from": "the Materials Project"}, {"formula": "ZnO", "space_group": "P6_3mc", "share_of_atoms": 0.2, "formation_energy_eV_per_atom": -1.71, "structure_is_from": "the Materials Project"}, {"formula": "Fe3O4", "space_group": "Imma", "share_of_atoms": 0.175, "formation_energy_eV_per_atom": -1.65, "structure_is_from": "the Materials Project"}, {"formula": "Fe", "share_of_atoms": 0.025}], "energy_above_that_mixture_meV_per_atom": 42}, "structure": {"cell": {"a": 5.286, "b": 5.332, "c": 5.591, "alpha": 91.9, "beta": 116.69, "gamma": 119.45}, "sites": [["Zn", "1a", 0, 0, 0], ["Fe", "1a", 0.4547, 0.7175, 0.178], ["Sn", "1a", 0.0335, 0.5078, 0.5464], ["Sn", "1a", 0.4326, 0.2068, 0.645], ["O", "1a", 0.2329, 0.797, 0.3567], ["O", "1a", 0.2347, 0.9177, 0.8388], ["O", "1a", 0.527, 0.601, 0.8465], ["O", "1a", 0.5495, 0.4022, 0.3572], ["O", "1a", 0.9176, 0.3042, 0.8366], ["O", "1a", 0.9525, 0.1221, 0.3519]], "relaxed_in": "r²SCAN+U (U = 2.5 eV on Fe)", "before_relaxation": {"source": "a calculated one, made by putting other elements into a structure from the Materials Project or the Crystallography Open Database and relaxing it with the learned potential PET-OMat", "space_group": "R3", "cell": {"a": 5.391, "c": 14.371}, "sites": [["Zn", "3a", 0, 0, 0], ["Fe", "3a", 0, 0, 0.2737], ["Sn", "3a", 0, 0, 0.4847], ["Sn", "3a", 0, 0, 0.7841], ["O", "9b", 0.0085, 0.7022, 0.3852], ["O", "9b", 0.0375, 0.3608, 0.5475]]}}, "notes_on_the_results": {"notes": ["The lowest orders that were compared lie within 1 meV per magnetic atom of each other, so in this method the crystal would order only below about 10 K, if at all, unless other pairs of spins couple more strongly.", "The crystal's relaxation began in space group R3 with 10 atoms in the primitive cell, and didn't keep that symmetry.", "Through its 6 O, Zn shares a face with 1 Sn, edges with 3 Fe, and corners with 9 Sn. Through its 6 O, Fe shares a face with 1 Sn, edges with 3 Zn, and corners with 9 Sn. Through its 6 O, Sn1 shares a face with 1 Fe, edges with 3 Sn, and corners with 6 Zn and 3 Fe. Through its 6 O, Sn2 shares a face with 1 Zn, edges with 3 Sn, and corners with 3 Zn and 6 Fe.", "The lowest calculated mixture of competing phases rests on the fitted energy of Fe, with which that metal's compounds are usually off by 0.1 eV for each of its atoms, and seldom by over 0.3. Alloys and other metal-rich compounds of Fe are left out in r²SCAN+U, and one of them might lower the mixture.", "The magnetic order is undecided, since the lowest states are too close to rank with confidence.", "The gap depends on the order: in r²SCAN+U and on the same k-points, another state, with a net moment of 4.0 μB per formula unit, has a gap that is 0.08 eV narrower.", "Occupations of the d shells' natural orbitals, out of 1 for each spin, with U = 2.5 eV on Fe: Fe, majority 1.00 × 3, 0.99 × 2 and minority 0.99, 0.12, 0.07, 0.03 × 2.", "The electrons with a U may settle in several states, and this is the lowest that a search found in this cell. The orbitals with a U have less symmetry than the starting structure, and the atoms were free to follow."]}, "run_times": {"relaxation_and_ground_state": ["r²SCAN+U single point (10 atoms, 98 k-points, spin-polarised): 27 s on 4 vCPUs (AMD EPYC).", "r²SCAN+U search for the lowest filling of the orbitals, 3 runs (spin-polarised, light settings): from 42 s (10 atoms, 3×3×3 k-mesh) to 2.4 min (10 atoms, 25 k-points) on 4 vCPUs (AMD EPYC), summing to 4.5 min.", "r²SCAN+U single point, 11 runs: from 15 s (10 atoms, 120 k-points, light settings) to 68 s (10 atoms, 100 k-points, spin-polarised) on 4 vCPUs (AMD EPYC), summing to 6.8 min.", "r²SCAN+U single point, 15 runs (spin-polarised): from 13 s (10 atoms, 144 k-points, light settings) to 63 s (20 atoms, 196 k-points) on 16 vCPUs (AMD EPYC), summing to 6.5 min.", "r²SCAN+U relaxation, 2 runs (10 atoms, spin-polarised): 65 s (196 k-points, 11 steps) and 1.9 min (180 k-points, 16 steps) on 16 vCPUs (AMD EPYC).", "r²SCAN+U single point with band energies, 3 runs (20 atoms, spin-polarised): from 17 s (60 k-points, bands at 14 k-points) to 93 s (196 k-points, bands at 285 k-points) on 16 vCPUs (AMD EPYC), summing to 2.5 min.", "r²SCAN+U+SOC single point with band energies (20 atoms, 60 k-points, bands at 14 k-points): 2.6 min on 16 vCPUs (AMD EPYC).", "Together these used 4.7 vCPU-hours."]}}